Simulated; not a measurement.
{"formula": "SnSbS2Br", "space_group": "P2_1/m", "property": "relaxed structure and formation energy", "method": {"name": "r²SCAN+rVV10", "program": "our DFT code", "known_error": "On crystals of molecules or chains in our tests, it missed measured formation enthalpies by 0.07 eV per atom and volumes by 3% on average. Its competing phases and elements may have used any of our builds. Put on one zero, their energies agreed within 0.13 meV per atom in nine of ten, but about one magnetic run in fifty ended in another state."}, "notes": ["The values with spin–orbit coupling rest on a further run, with no atom moved. All the others leave it out. In our tests on six compounds, our DFT code and VASP differed by 0.01 eV per atom on average in the coupling's effect on the formation energy.", "The hull is built from a list of measured and predicted phases of these elements, in the same method. Most of those were relaxed by a learned potential and then loosely by DFT, which in a few left the potential's cell as it was.", "A label such as S1 counts that element's sites, in the structure's order.", "Our list of phases has no other structure of this formula, so none was compared.", "The gap in r²SCAN+rVV10 is typically 20 to 30% too narrow, by our tests."], "values": {"formation_energy_eV_per_atom": -0.442, "energy_above_hull_meV_per_atom": 77, "cohesive_energy_eV_per_atom": 3.22, "band_gap_eV": 1.31, "gap_is_direct": false, "least_direct_gap_eV": 1.62, "density_g_per_cm3": 4.23, "volume_Å3_per_atom": 30.17, "magnetic_order": "none", "formation_energy_with_spin_orbit_eV_per_atom": -0.432, "band_gap_with_spin_orbit_eV": 1.27, "least_direct_gap_with_spin_orbit_eV": 1.57, "dimensions_of_bonding": 1, "is_polar": false, "nearest_neighbours_Å": {"Sb–S": 2.53, "Sn–S": 2.62, "Sb–Br": 2.93}, "neighbours": {"Sn": "3 S (2 at 2.62 and 1 at 2.64 Å) [SnS₃ trigonal pyramid]", "Sb": "4 S (1 at 2.53, 2 at 2.66 and 1 at 3.18 Å) and 2 Br at 2.93 Å", "S1": "3 Sb (1 at 2.53 and 2 at 2.66 Å)", "S2": "3 Sn (2 at 2.62 and 1 at 2.64 Å) and 1 Sb at 3.18 Å", "Br": "2 Sb at 2.93 Å (84° apart)"}, "shortest_distances_of_other_pairs_Å": {"Sb–Sb": 3.85, "Sn–Sn": 3.9}, "lowest_mixture_of_other_formulas": [{"formula": "SbSBr", "space_group": "Pnma", "share_of_atoms": 0.6, "formation_energy_eV_per_atom": -0.518, "structure_is_from": "the Materials Project"}, {"formula": "SnS", "space_group": "Pnma", "share_of_atoms": 0.4, "formation_energy_eV_per_atom": -0.522, "structure_is_from": "the Materials Project"}], "energy_above_that_mixture_meV_per_atom": 77}, "structure": {"cell": {"a": 7.915, "b": 3.899, "c": 10.1, "beta": 104.58}, "sites": [["Sn", "2e", 0.2187, 0.25, 0.0127], ["Sb", "2e", 0.7168, 0.25, 0.5401], ["S", "2e", 0.4357, 0.25, 0.3534], ["S", "2e", 0.8945, 0.25, 0.8593], ["Br", "2e", 0.1867, 0.25, 0.6443]], "relaxed_in": "r²SCAN+rVV10", "before_relaxation": {"source": "a calculated one from the Alexandria database", "space_group": "P2_1/m", "cell": {"a": 8.775, "b": 3.989, "c": 9.948, "beta": 105.59}, "sites": [["Sn", "2e", 0.1966, 0.25, 0.0116], ["Sb", "2e", 0.696, 0.25, 0.5347], ["S", "2e", 0.432, 0.25, 0.349], ["S", "2e", 0.8974, 0.25, 0.8536], ["Br", "2e", 0.2078, 0.25, 0.6423]]}}, "notes_on_the_results": {"notes": ["DFT reaches this structure both by itself and after a learned potential has taken the relaxation's first steps. No distortion of lower symmetry was looked for, except any that an order of spins or orbitals brings, so the crystal may be unstable against one.", "Through its 3 S, Sn shares edges with 2 Sn, and corners with 2 Sn (Sn–S–Sn 96°) and 3 Sb. Through its 4 S and 2 Br, Sb shares edges with 4 Sb, and corners with 3 Sn.", "The strongest bonds, judged by their lengths, form chains, and the shortest contact between those is Sb–S at 3.18 Å.", "The formation energy is relative to grey Sn, rhombohedral Sb, orthorhombic S₈ and solid Br₂.", "No moments survive from a start with parallel spins.", "The band gap is indirect, from a point near k = (0, 0.1, 0) to the zone-boundary point k = (0.5, 0, −0.5). The least direct gap lies at the zone-boundary point k = (0.5, 0, −0.5). Here k is in the reciprocal axes of the conventional cell."]}, "run_times": {"relaxation_and_ground_state": ["The learned potential PET-MAD, first guess at the structure, which DFT may not use (10 atoms): 11 s on 4 vCPUs (AMD EPYC).", "Our DFT code, r²SCAN+rVV10 single point, 3 runs (10 atoms): from 12 s (24 k-points) to 16 s (30 k-points, spin-polarised) on 4 vCPUs (Intel Xeon), summing to 43 s.", "Our DFT code, r²SCAN+rVV10 relaxation, 2 runs (10 atoms): 11 s (120 k-points, 2 steps) and 14 s (30 k-points, 10 steps) on 16 vCPUs (Intel Xeon).", "Our DFT code, r²SCAN+rVV10 relaxation, 2 runs (10 atoms): 30 s (18 k-points, 7 steps) and 44 s (24 k-points, 9 steps) on 4 vCPUs (Intel Xeon).", "Our DFT code, r²SCAN+rVV10 single point with band energies (10 atoms, 30 k-points, bands at 89 k-points): 9 s on 16 vCPUs (Intel Xeon).", "Our DFT code, r²SCAN+rVV10 single point with band energies (10 atoms, 30 k-points, bands at 14 k-points): 16 s on 4 vCPUs (Intel Xeon).", "Our DFT code, r²SCAN+rVV10+SOC single point with band energies (10 atoms, 24 k-points, bands at 14 k-points): 11 s on 16 vCPUs (Intel Xeon).", "Together these used 22 vCPU-minutes."]}}